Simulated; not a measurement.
{"material": "amorphous Ti₀.₇Ta₀.₃O₂.₁₅ on 4H-SiC", "family": "amorphous insulators on GaN and silicon carbide", "design": {"channel": "4H-SiC", "host": "Ti", "guest": "Ta", "share": 0.3, "nitrogen": 0}, "what": "one cell of amorphous Ti₀.₇Ta₀.₃O₂.₁₅", "formula": "Ta10Ti23O71", "method": "Quenched from the melt with the learned potential PET-MAD, which also gave the vibrations, and relaxed with its cell in r²SCAN (our DFT code). The gap with vibrations is from one snapshot, so its difference from the gap at rest is noisy. A gap is at Γ. It passes over one filled level for every 20 anions, and up to as many empty ones that are spread over fewer than ten atoms. Our DFT code is version 0.2.0, and VASP is version 6.6.1, in our patched build r10. PET-MAD gives forces in two ways, as the gradient of its energy and by a quicker direct prediction, which needn't agree with it. This cell was quenched with the gradient, and the glasses in the method's own check against measurements with the direct forces. The optical permittivity is from r²SCAN in VASP.", "check_against_measurements": {"summary": "Barriers for holes were compared with 18 photoemission values from three groups, mostly of simple oxides on GaN. A change of insulator within one group's values was 0.63 eV off, against 1.03 eV for predicting no change, but among the metal oxides alone it was hardly better than predicting no change. Barriers for electrons failed the same check (1.6 eV off, no better than no change), and oxynitrides, the interface's own dipole and the other properties are unchecked.", "properties": {"barrier for holes": {"bar": "missed, with an error in a change of 0.63 eV, where 0.5 was allowed and predicting no change gives 1.03", "least_change_taken_as_resolved": "0.65 eV"}}, "failed": {"barrier for electrons": "an error in a change of 1.63 eV, against a bar of 0.50 and 1.60 for predicting no change"}}, "known_limit": "Against 12 measured cases on GaN and SiC, ten of this method's conduction edges were within about 0.8 eV, as often high as low. MgO's was about 3 eV too low, and that of an oxide of Al and Ti 1.5 eV too high. So a change in the barrier for electrons between insulators was no better than predicting none.", "caveats": ["By our own rule, a cell is partly crystallised if its cations' strongest Bragg peak is over half a perfect crystal's. Glassy ones have 0.15 to 0.4 of it, and some lie between.", "The hybrid's gaps of these glasses can miss those of real films by about 2 eV either way. Silica's is 9.9 eV against a measured 8.9 (Afanas'ev and Stesmans, 2000), and MgO's barriers on GaN are 2.3 eV for holes and 0.1 for electrons, against a measured 1.2 and 2.8 (Supardan and colleagues, 2019)."], "quench_ps": 13.8, "partly_crystallised": false, "density_g_cm3": 4.413, "optical_permittivity_zz": 4.281, "gap_ev": {"r2scan": 3.482, "hse06": 4.665, "dielectric_dependent_pbe0": 5.272, "dielectric_dependent_pbe0_with_vibrations": 5.016}, "cations": {"Ta": {"anions_around": 5.6, "median_bond_angstrom": 1.96}, "Ti": {"anions_around": 4.87, "median_bond_angstrom": 1.857}}, "largest_force_left_ev_angstrom": 0.04, "structure_from_learned_potential": {"lattice_angstrom": [[11.571, 0.0, 0.0], [0.0, 11.571, 0.0], [0.0, 0.0, 11.571]], "sites_fractional": [["O", 0.8123, 0.7286, 0.9008], ["Ta", 0.5368, 0.4837, 0.698], ["Ti", 0.6343, 0.5755, 0.1638], ["O", 0.1014, 0.1397, 0.4789], ["Ta", 0.1329, 0.7852, 0.5277], ["O", 0.1523, 0.478, 0.9164], ["O", 0.9095, 0.5172, 0.3938], ["Ta", 0.8238, 0.6062, 0.7835], ["O", 0.7687, 0.7216, 0.6739], ["O", 0.1727, 0.6414, 0.4493], ["Ti", 0.4206, 0.4177, 0.028], ["O", 0.6211, 0.7016, 0.0523], ["O", 0.3781, 0.4303, 0.6744], ["O", 0.6608, 0.7735, 0.4914], ["O", 0.4497, 0.857, 0.6627], ["Ti", 0.3254, 0.9313, 0.9693], ["O", 0.4575, 0.2905, 0.1031], ["O", 0.2879, 0.2064, 0.7098], ["Ti", 0.3831, 0.9494, 0.5525], ["O", 0.9993, 0.4586, 0.086], ["O", 0.1416, 0.0907, 0.259], ["Ti", 0.3508, 0.7253, 0.7469], ["O", 0.8429, 0.2567, 0.5872], ["O", 0.6431, 0.4447, 0.0763], ["O", 0.865, 0.5104, 0.6428], ["O", 0.9869, 0.6995, 0.2129], ["O", 0.7024, 0.9833, 0.9947], ["O", 0.4351, 0.097, 0.5689], ["O", 0.1701, 0.3175, 0.2953], ["O", 0.3628, 0.1592, 0.3096], ["Ti", 0.9034, 0.8362, 0.2359], ["Ti", 0.6086, 0.8069, 0.6906], ["Ti", 0.9919, 0.1619, 0.8353], ["O", 0.4735, 0.3201, 0.4573], ["O", 0.4524, 0.5677, 0.0947], ["O", 0.6548, 0.953, 0.3161], ["O", 0.6119, 0.8229, 0.8419], ["Ti", 0.7897, 0.1169, 0.9658], ["O", 0.1422, 0.1242, 0.8826], ["Ti", 0.5982, 0.4029, 0.4091], ["O", 0.9804, 0.7844, 0.5843], ["O", 0.5494, 0.3036, 0.6823], ["O", 0.3238, 0.5957, 0.8306], ["O", 0.8634, 0.3621, 0.223], ["O", 0.6852, 0.506, 0.7783], ["Ti", 0.145, 0.382, 0.1534], ["Ta", 0.4204, 0.2583, 0.5973], ["O", 0.0968, 0.52, 0.2576], ["O", 0.9479, 0.1154, 0.0077], ["Ti", 0.9189, 0.5158, 0.2365], ["Ta", 0.1389, 0.6738, 0.2921], ["O", 0.2674, 0.2793, 0.5074], ["Ti", 0.2843, 0.1837, 0.8641], ["Ti", 0.7032, 0.807, 0.9763], ["O", 0.1515, 0.4009, 0.7014], ["Ti", 0.2136, 0.1908, 0.363], ["O", 0.3225, 0.3371, 0.9025], ["O", 0.5199, 0.4327, 0.8864], ["Ti", 0.1454, 0.2768, 0.6076], ["O", 0.2342, 0.7199, 0.647], ["O", 0.8918, 0.9931, 0.5567], ["O", 0.0354, 0.1692, 0.6804], ["O", 0.9794, 0.9578, 0.1784], ["O", 0.5782, 0.5047, 0.2976], ["Ti", 0.7815, 0.2483, 0.2815], ["Ta", 0.0838, 0.0741, 0.1112], ["O", 0.0981, 0.8219, 0.3673], ["O", 0.9818, 0.5897, 0.8171], ["Ta", 0.9944, 0.4605, 0.9237], ["O", 0.7667, 0.1306, 0.1583], ["O", 0.8484, 0.0958, 0.822], ["Ti", 0.6812, 0.9999, 0.165], ["Ta", 0.8807, 0.4111, 0.5207], ["O", 0.379, 0.0707, 0.9141], ["Ta", 0.9416, 0.142, 0.5244], ["Ti", 0.4868, 0.1894, 0.2215], ["Ti", 0.6778, 0.4079, 0.9292], ["O", 0.2762, 0.7035, 0.213], ["O", 0.8225, 0.494, 0.9265], ["O", 0.5048, 0.6495, 0.7021], ["O", 0.7854, 0.5916, 0.1975], ["Ti", 0.5789, 0.8308, 0.3726], ["O", 0.2272, 0.9217, 0.5444], ["O", 0.9699, 0.3139, 0.8622], ["Ti", 0.4229, 0.712, 0.1468], ["O", 0.6147, 0.257, 0.2922], ["O", 0.5989, 0.4891, 0.5499], ["O", 0.2787, 0.4339, 0.1042], ["O", 0.877, 0.1631, 0.3744], ["Ta", 0.819, 0.8415, 0.5483], ["O", 0.699, 0.9232, 0.6371], ["O", 0.4424, 0.8875, 0.4241], ["O", 0.4147, 0.8427, 0.062], ["O", 0.8514, 0.8355, 0.3873], ["O", 0.5348, 0.0583, 0.1525], ["O", 0.7524, 0.359, 0.4192], ["O", 0.1248, 0.2374, 0.0874], ["Ti", 0.2628, 0.4536, 0.8008], ["O", 0.5346, 0.7257, 0.2584], ["O", 0.7168, 0.2572, 0.9421], ["O", 0.7727, 0.8502, 0.1453], ["O", 0.1936, 0.9717, 0.0495], ["O", 0.0288, 0.3458, 0.5156], ["O", 0.3034, 0.8384, 0.8491]]}, "structure_after_r2scan": {"lattice_angstrom": [[11.832, -0.278, 0.135], [-0.278, 11.109, 0.07], [0.135, 0.07, 11.593]], "sites_fractional": [["O", 0.8262, 0.7545, 0.8883], ["Ta", 0.5462, 0.4759, 0.7067], ["Ti", 0.651, 0.5929, 0.1664], ["O", 0.0933, 0.1395, 0.4647], ["Ta", 0.1284, 0.7754, 0.5451], ["O", 0.1485, 0.4591, 0.8997], ["O", 0.9073, 0.5325, 0.3938], ["Ta", 0.8337, 0.6177, 0.7848], ["O", 0.7604, 0.7247, 0.6716], ["O", 0.1427, 0.6209, 0.4704], ["Ti", 0.4097, 0.4197, 0.0261], ["O", 0.6399, 0.6901, 0.0317], ["O", 0.3848, 0.4321, 0.6714], ["O", 0.6826, 0.7436, 0.4575], ["O", 0.4462, 0.857, 0.6798], ["Ti", 0.3095, 0.9155, 0.9726], ["O", 0.4453, 0.2967, 0.114], ["O", 0.2794, 0.2024, 0.7056], ["Ti", 0.3862, 0.9382, 0.5585], ["O", 0.0065, 0.4842, 0.0827], ["O", 0.1489, 0.0845, 0.2391], ["Ti", 0.348, 0.7191, 0.7498], ["O", 0.8408, 0.2583, 0.5889], ["O", 0.6626, 0.4531, 0.0917], ["O", 0.8728, 0.5191, 0.6458], ["O", 0.0081, 0.7034, 0.2208], ["O", 0.6897, 0.9946, 0.9939], ["O", 0.4377, 0.0938, 0.5683], ["O", 0.2009, 0.3145, 0.2808], ["O", 0.3668, 0.1411, 0.3208], ["Ti", 0.8895, 0.8164, 0.2249], ["Ti", 0.6031, 0.8007, 0.6955], ["Ti", 0.9851, 0.1621, 0.8313], ["O", 0.4742, 0.3288, 0.457], ["O", 0.462, 0.5638, 0.1033], ["O", 0.6621, 0.9603, 0.3231], ["O", 0.6206, 0.8359, 0.8395], ["Ti", 0.7856, 0.1254, 0.9624], ["O", 0.1315, 0.1289, 0.8935], ["Ti", 0.6063, 0.4111, 0.4144], ["O", 0.9741, 0.781, 0.5862], ["O", 0.5403, 0.2971, 0.6875], ["O", 0.3342, 0.5835, 0.8424], ["O", 0.8577, 0.377, 0.2182], ["O", 0.6888, 0.5173, 0.785], ["Ti", 0.1411, 0.3884, 0.1545], ["Ta", 0.414, 0.2582, 0.594], ["O", 0.089, 0.5058, 0.2708], ["O", 0.9389, 0.1058, 0.9995], ["Ti", 0.9238, 0.5307, 0.2357], ["Ta", 0.1404, 0.6664, 0.3126], ["O", 0.2692, 0.2715, 0.5014], ["Ti", 0.277, 0.174, 0.8594], ["Ti", 0.7125, 0.818, 0.9696], ["O", 0.1591, 0.4078, 0.6819], ["Ti", 0.216, 0.1779, 0.3524], ["O", 0.3236, 0.3293, 0.8988], ["O", 0.5252, 0.4341, 0.8964], ["Ti", 0.1438, 0.2782, 0.5951], ["O", 0.2355, 0.6986, 0.6535], ["O", 0.8819, 0.9918, 0.5527], ["O", 0.0332, 0.168, 0.6751], ["O", 0.9718, 0.9498, 0.1727], ["O", 0.5963, 0.5234, 0.3073], ["Ti", 0.7773, 0.2551, 0.2836], ["Ta", 0.0741, 0.0667, 0.0993], ["O", 0.1255, 0.8223, 0.3868], ["O", 0.9901, 0.6053, 0.8183], ["Ta", 0.9966, 0.4693, 0.9223], ["O", 0.7647, 0.1399, 0.1569], ["O", 0.8405, 0.0991, 0.8173], ["Ti", 0.6762, 0.0036, 0.1678], ["Ta", 0.8827, 0.4189, 0.5214], ["O", 0.3658, 0.0606, 0.915], ["Ta", 0.9376, 0.1471, 0.5184], ["Ti", 0.4846, 0.1915, 0.2298], ["Ti", 0.6791, 0.4216, 0.9399], ["O", 0.2858, 0.6823, 0.247], ["O", 0.8276, 0.5058, 0.925], ["O", 0.5069, 0.6481, 0.7054], ["O", 0.8034, 0.6328, 0.1994], ["Ti", 0.5867, 0.8258, 0.3747], ["O", 0.2327, 0.9161, 0.5654], ["O", 0.9573, 0.3163, 0.8616], ["Ti", 0.4187, 0.7034, 0.1611], ["O", 0.6144, 0.2635, 0.296], ["O", 0.6146, 0.4889, 0.5604], ["O", 0.2681, 0.4483, 0.0868], ["O", 0.8735, 0.1696, 0.3712], ["Ta", 0.8124, 0.832, 0.5368], ["O", 0.6787, 0.9107, 0.5978], ["O", 0.4496, 0.8615, 0.4394], ["O", 0.399, 0.8257, 0.063], ["O", 0.8681, 0.8332, 0.3761], ["O", 0.532, 0.0592, 0.1604], ["O", 0.7547, 0.3622, 0.4225], ["O", 0.0951, 0.2456, 0.0938], ["Ti", 0.2666, 0.4455, 0.792], ["O", 0.548, 0.7412, 0.2414], ["O", 0.7139, 0.2674, 0.942], ["O", 0.7631, 0.8584, 0.1366], ["O", 0.176, 0.9534, 0.0416], ["O", 0.0239, 0.3476, 0.5075], ["O", 0.285, 0.8237, 0.8514]]}, "run_times": ["r²SCAN and HSE06 on the channel's crystal in our DFT code (8 atoms): 8 s on 16 vCPUs (Intel Xeon).", "melt and quench of the insulator on the channel with PET-MAD, 10 runs (284 atoms): 1,342 to 14,908 s each on 16 vCPUs (AMD EPYC).", "r²SCAN relaxation of the stack in our DFT code, 10 runs (380 atoms): 251 to 681 s each on 16 vCPUs (AMD EPYC, Intel Xeon).", "melt, quench and vibrations of the glass with PET-MAD, on its energy's gradient, 6 runs (104 atoms): 3,385 to 3,578 s each on 4 vCPUs (AMD EPYC).", "r²SCAN relaxation of the glass in our DFT code, 6 runs (104 atoms): 181 to 881 s each on 16 vCPUs (AMD EPYC, Intel Xeon).", "levels of the glass in our DFT code, once with HSE06 and twice with dielectric-dependent PBE0, 6 runs (104 atoms): 277 to 481 s each on 16 vCPUs (AMD EPYC, Intel Xeon)."]}